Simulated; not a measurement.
{"formula": "As2Se2S", "space_group": "R-3m", "property": "dielectric response", "method": {"name": "r²SCAN perturbation theory for the field, and r²SCAN+rVV10 finite displacements for the vibrations, at 0 K", "program": "dft", "known_error": "In our tests against measurements, in r²SCAN, electronic permittivities of main-group and closed-shell compounds were typically 4% too high (65 crystals), and static ones over 40 were from 6 to 130% too high, the largest worst (8, mostly measured at room temperature)."}, "notes": ["In our tests on crystals that have gaps under 1.5 eV and no Pb or Bi, the electronic permittivity was up to 40% off.", "The indices and the reflectance, at normal incidence, hold well below the gap and above the vibrations, and the polarisability is by Clausius and Mossotti's relation. A single permittivity is a mean over directions, and the single index and the reflectance follow from the mean electronic permittivity. The principal indices are listed lowest first, and the birefringence is their spread.", "Tensors have x along a and y in the plane of a and b, and a Born tensor is that of the atom at its site's listed position, with a row for each direction of the field.", "The listed frequencies are harmonic, at Γ and transverse, with each degenerate set given once. Stability away from Γ wasn't calculated."], "caution": "Some of these results are doubtful; see the notes after them.", "structure": {"cell": {"a": 3.718, "c": 27.74}, "sites": [["As", "6c", 0, 0, 0.3924], ["Se", "6c", 0, 0, 0.2212], ["S", "3a", 0, 0, 0]], "relaxed_in": "r²SCAN+rVV10", "starting_structure": "a calculated one from the Alexandria database"}, "values": {"static_permittivity": 345, "electronic_permittivity": 24.2, "ionic_permittivity": 321, "refractive_index": 4.91, "principal_refractive_indices": [3.594, 5.456, 5.456], "birefringence": 1.862, "reflectance_below_the_gap": 0.438, "electronic_polarisability_Å3_per_formula_unit": 23.4, "static_permittivity_tensor": [[509, 0, 0], [0, 509, 0], [0, 0, 15.3]], "electronic_permittivity_tensor": [[29.8, 0, 0], [0, 29.8, 0], [0, 0, 12.9]], "born_charges_e": [{"site": "As", "mean": 5.93, "tensor": [[7.87, 0, 0], [0, 7.87, 0], [0, 0, 2.04]]}, {"site": "Se", "mean": -3.38, "tensor": [[-4.73, 0, 0], [0, -4.73, 0], [0, 0, -0.66]]}, {"site": "S", "mean": -5.1, "tensor": [[-6.27, 0, 0], [0, -6.27, 0], [0, 0, -2.77]]}], "infrared_active_frequencies_cm-1": [55, 205, 224, 258], "permittivity_that_each_adds": [318, 1.8, 0.02, 0.79], "other_optical_frequencies_cm-1": [59, 103, 157, 267], "highest_polar_longitudinal_frequency_cm-1": 281}, "measured": ["Measured on As40S20Se40 (amorphous): refractive index 2.7 (at 1550 nm)."], "ground_state": {"method": "r²SCAN+rVV10", "program": "dft", "energy_above_hull_meV_per_atom": 46, "magnetic_order": "none"}, "notes_on_the_results": {"notes": ["The least direct gap is only 0.61 eV in r²SCAN+rVV10, whose gaps are usually too narrow, so the electronic permittivity and the figures that grow with it may be too large. In our tests r²SCAN's ε∞ was 7% above measurement in GaAs, but 29% in Cu₂O, whose band edge has d states.", "Of the 321 that the ions add to the mean permittivity, 318 comes from the vibration at 55 cm⁻¹ (kinetic energy 55% As, 31% Se and 14% S). The polar vibrations' mean frequency, weighted by what each adds and taken over inverse squares, is 55 cm⁻¹.", "The lowest optical vibration's kinetic energy is 55% As, 31% Se and 14% S, and the highest one's 62% As and 38% Se.", "The structure's symmetry forbids piezoelectricity.", "The remaining notes are on the crystal's structure and ground state.", "Another structure of this formula, one from our own calculations in space group P1, lies 44 meV per atom below the crystal.", "At its size, the gap in r²SCAN+rVV10 is typically 20 to 40% too narrow, by our tests, and can be under half the real one."]}, "run_times": {"this_property": ["r²SCAN+rVV10 finite-difference Γ-point phonons with their ground state, 2 runs (5 atoms): 46 s (432 k-points) and 2.1 min (1,728 k-points) on 16 vCPUs (Intel Xeon).", "r²SCAN DFPT permittivity and Born charges with their ground state (5 atoms, 432 k-points, further k-points of its own for the field's response): 43 s on 16 vCPUs (AMD EPYC).", "Together these used 57 vCPU-minutes."]}}